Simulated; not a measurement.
{"formula": "Ag2AsS2", "space_group": "C2/m", "property": "lattice thermal conductivity", "of": {"temperature_K": 300}, "method": {"name": "the phonons' Boltzmann equation with three-phonon, four-phonon and isotope scattering but none by electrons, and wave-like tunnelling between branches, on forces from r²SCAN", "program": "The DFT code, phono3py 4.13 and FourPhonon 1.3, with our own scripts for the force constants", "known_error": "In our tests near 300 K, some in PBEsol, crystals that were too anharmonic for this method or had imaginary modes came out at 0.3 to 4 times the measured value."}, "notes": ["The crystal is taken as perfectly ordered, and any mixing of its elements on one kind of site, as in a solid solution, would usually lower the conductivity, and greatly if their masses differ widely.", "In r²SCAN the crystal has no gap, or one of under 0.1 eV. Heat that electrons carry, which is most of a good metal's, is left out, and so is their scattering of phonons. In our test, InAs, InSb and black phosphorus, whose calculated gaps are under 0.1 eV, came within 13% of their measured conductivities. Cu, TiC and θ-TaN came within 15% of the lattice's part in published calculations that have that scattering, but W was 4 times as high. Al was about 2 to 3.5 times as high as published even without it. TiN, HfN, TaC and NbC, which were checked for their high values, were 4 to 9 times as high as published lattice parts.", "An element's sites are numbered in the order in which the structure lists them.", "The supercells' electrons are smeared by 0.2 eV, which weakens any anomaly that comes from the Fermi surface.", "Wavevectors q are in the reciprocal axes of the conventional cell."], "caution": "Some of these results are doubtful; see the notes after them.", "structure": {"cell": {"a": 13.83, "b": 3.966, "c": 8.89, "beta": 110.08}, "sites": [["Ag", "4i", 0.0826, 0, 0.3962], ["Ag", "4i", 0.3297, 0, 0.975], ["As", "4i", 0.3471, 0, 0.3969], ["S", "4i", 0.193, 0, 0.2056], ["S", "4i", 0.453, 0, 0.2559]], "relaxed_in": "r²SCAN", "starting_structure": "a calculated one from the Alexandria database"}, "values": {"conductivity_W_per_m_K": null}, "ground_state": {"method": "r²SCAN", "program": "dft", "energy_above_hull_meV_per_atom": 61, "magnetic_order": "none"}, "notes_on_the_results": {"notes": ["The conductivity isn't settled, since at 300 K the calculated widths of its phonons are on average 13.3% of their frequencies, and we trust this perturbation theory only up to 8%. Without four-phonon scattering, whose calculated rates are unsure once they are so high, the mean width would be 6.4%. The fitted force constants give no imaginary phonon.", "The solution itself came to 0.44 W/(m K), as a mean over directions. That and the figures below may be far off, and count as no values. In our tests, crystals that were too anharmonic mostly came out at 0.4 to 0.9 times their measured conductivities, but CuI at 4 times. The force constants were fitted to the forces in 142 randomly displaced supercells, without the long-range forces of Born charges, which need a gap.", "By direction, the solution came to 0.34 W/(m K) along a, 0.47 along b and 0.44 along c, and its principal values are 0.31, 0.47 and 0.55. The lowest lies 23° from a.", "The heat capacity is 1.70 MJ/(m³ K). In displacements as large as classical thermal motion's, the cubic forces are 25% of the harmonic ones. The strongest bonds set that figure, which says little of a loosely held atom. Over all the modes, most of which carry little heat, the phonons' widths are on average 13.3% of their frequencies, and would be 6.4% without four-phonon scattering. Four-phonon collisions make 32% of the scattering of those that carry the heat.", "Half of the heat is carried by phonons below 24 cm⁻¹, and nine tenths below 173, in a spectrum that reaches 386 and whose widest gap runs from 272 to 344. Half is carried by free paths of over 4.7 nm, in modes that hold 0.80% of the heat capacity. Half is carried by phonons that are faster than 1.3 km/s, and half by those that live longer than 3.8 ps. These medians follow whichever modes still carry the heat, so more scattering can raise them.", "By frequency, in steps of 50 cm⁻¹ from zero, the shares of the heat are 66, 17, 5, 2, 4 and 0%, with 5% above 300. By branch, counted from the lowest at each wavevector, the first 6 carry 18, 26, 17, 3, 1 and 2%, and the other 24 together 34%.", "These are the 8 modes with the largest shares of the heat on this mesh of 1,050 wavevectors, each with its number of equivalent wavevectors, its frequency, speed and lifetime, and their joint share: branch 2 at q = (1/5, 0, 0), ×2, 9 cm⁻¹, 1.9 km/s, 55 ps, 4.1%; branch 3 at q = (1/5, 0, −1/7), ×2, 19 cm⁻¹, 3.0 km/s, 19 ps, 3.7%; branch 3 at q = (0, 0, 1/7), ×2, 24 cm⁻¹, 4.0 km/s, 9.7 ps, 3.3%; branch 3 at q = (1/5, 0, 0), ×2, 16 cm⁻¹, 3.0 km/s, 15 ps, 2.6%; branch 2 at q = (1/5, 0, −1/7), ×2, 10 cm⁻¹, 1.9 km/s, 30 ps, 2.5%; branch 3 at q = (0, 1/15, 0), ×2, 21 cm⁻¹, 3.6 km/s, 6.9 ps, 2.1%; branch 2 at q = (0, 1/15, 1/7), ×4, 14 cm⁻¹, 1.6 km/s, 21 ps, 2.0%; branch 1 at q = (0, 0, 1/7), ×2, 7 cm⁻¹, 1.3 km/s, 50 ps, 1.9%. The modes nearest Γ also stand for the longer waves that the mesh misses, so their shares, and those of the lowest frequencies, depend on the mesh. The four-phonon rates are sampled at random, so the lifetime and share of a mode that is scattered mostly that way can be far off.", "It would be 50% higher without four-phonon scattering, the same with one isotope of each element, and the same by relaxation times, which treat every collision as resisting the flow. Tunnelling between modes gives 35% of it, or 0.16 W/(m K), which is left out of the shares of the heat above. Our own correction for the longest sound waves, which phono3py's mesh samples poorly, gives 9% of the conductivity. In grains of 100 nm, whose walls scatter every phonon, it is 0.40 W/(m K), or 91% as much. That includes 0.16 W/(m K) of tunnelling, which was calculated again with the walls' scattering added to the modes' widths. Of the heat in those grains, tunnelling aside, half is carried below 30 cm⁻¹ and nine tenths below 217, and the lowest three branches carry 54%. With tunnelling, the conductivity within such a grain is 0.31 W/(m K) along a, 0.44 along b and 0.38 along c. Tunnelling isn't calculated again for the mean values without four-phonon scattering and with one isotope of each element, but is held at 0.16 W/(m K).", "By the fitted force constants, the lowest optical mode at Γ is 34 cm⁻¹, moving the atoms mostly along b, with 79% of its kinetic energy on Ag (53% on Ag2 and 26% on Ag1) and 14% on S; and the lowest mode of the waves that double the cell, at q = (1, 0, 1/2), is 19 cm⁻¹, moving the atoms mostly along b, with 63% of its kinetic energy on Ag (38% on Ag1 and 25% on Ag2), 21% on As and 16% on S. Under 40 cm⁻¹ the fit can be off by tens of cm⁻¹, and can hide a weak instability. A mode can be low because its atoms are heavy, so these shares needn't show which atom is held most loosely.", "At 300 K its phonons are strongly damped. Heat then also shifts their frequencies, which is left out, and can change the value by a third or more.", "A separate calculation of its harmonic spectrum, by frozen waves, found no imaginary mode at its own wavevectors.", "The remaining notes are on the crystal's structure and ground state.", "The crystal lies 61 meV per atom above another structure of this formula, one from the Materials Project in space group Pc."]}, "run_times": {"this_property": ["Drawing of randomly displaced supercells: 1 s on 4 vCPUs (AMD EPYC).", "r²SCAN single point, 146 runs: from 11 s (30 atoms, 24 k-points) to 1.9 min (40 atoms, 3×3×3 k-mesh) on 16 vCPUs, summing to 62 min.", "phono3py and FourPhonon, phonon Boltzmann transport with three-phonon scattering and randomly sampled four-phonon processes, after a fit of force constants to given forces (10 atoms, 1,050 three-phonon q-points): 5.7 min on 16 vCPUs (AMD EPYC).", "Together these used 18 vCPU-hours."]}}